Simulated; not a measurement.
{"formula": "EuPt2Si2", "space_group": "P4/nmm", "property": "vacancy", "of": {"defect": "Pt vacancy", "site": ["Pt", "2a", 0.75, 0.25, 0], "charge": 0}, "method": {"name": "r²SCAN supercell, relaxed in a fixed cell", "program": "dft", "known_error": "In 25 pure metals the vacancy's energy was 0.3 eV from the measured one on average and up to 1.1 eV off; no alloy or metallic compound was checked, and of magnetic compounds only two oxides, whose O vacancies were 0.3 and 0.9 eV too high."}, "notes": ["It is in an antiferromagnetic supercell of 80 atoms that repeats every 12.0 Å.", "Without a U, a semilocal functional misjudges the 4f shell of Eu. So a vacancy that changes the number of 4f electrons may be 1 eV or more off, and in an oxide one that adds to them is probably too cheap.", "In the compound the chemical potential of Pt is at most its element's, and wherever it is lower, the vacancy costs less by as much.", "An element's sites are numbered in the order in which the structure lists them.", "The values leave out spin–orbit coupling.", "The remaining notes are on the crystal's structure and ground state.", "r²SCAN puts Eu's filled 4f levels too high, which narrows the gap of a compound of divalent Eu or closes it, and its volume can be 5% too small. It also binds trivalent Eu too weakly, by about 0.6 eV for each Eu atom beyond its usual error, in our test against measurement.", "r²SCAN can choose the wrong magnetic order in a metal."], "caution": "The crystal's structure or ground state is in some doubt; see the notes after the results.", "values": {"formation_energy_with_its_atom_put_in_its_element_eV": 1.86, "the_same_with_no_atom_moved_eV": 2.07, "element_as": "fcc Pt (space group Fm-3m)", "change_of_net_moment_muB": 0.0}, "structure": {"origin_choice": 2, "cell": {"a": 4.241, "c": 9.887}, "sites": [["Eu", "2c", 0.25, 0.25, 0.2556], ["Pt", "2a", 0.75, 0.25, 0], ["Pt", "2c", 0.25, 0.25, 0.6232], ["Si", "2b", 0.75, 0.25, 0.5], ["Si", "2c", 0.25, 0.25, 0.8695]], "relaxed_in": "r²SCAN", "starting_structure": "a calculated one from the Open Quantum Materials Database"}, "ground_state": {"method": "r²SCAN", "program": "dft", "energy_above_hull_meV_per_atom": 0, "magnetic_order": "antiferromagnetic"}, "notes_on_the_results": {"notes": ["Of the sites that DFT relaxed, the cheapest is Pt1.", "Relaxing moves the nearest atoms: 4 Si by 0.03 Å outwards.", "A learned potential (PET-OMat) gave DFT its first guess, and found no other low minimum by pushing the atoms around this vacancy. A further site was relaxed only with that potential, which puts Pt2 higher, though it can misrank them.", "The remaining notes are on the crystal's structure and ground state.", "Spin–orbit coupling takes the ground state's density of states at the Fermi level from 0.68 to 0.96 per eV per atom. So large a change may come from a sharp peak, and is then unreliable."]}, "run_times": {"this_property": ["The learned potential PET-OMat, relaxations of a supercell with a vacancy (79 atoms, 2 defect positions): 27 s on 16 vCPUs (Intel Xeon).", "r²SCAN relaxation in a fixed cell, 2 runs (16 k-points, spin-polarised, 5 steps): 1.7 min (79 atoms) and 1.9 min (80 atoms) on 16 vCPUs (AMD EPYC).", "r²SCAN single point, 4 runs (spin-polarised): from 11 s (20 atoms, 64 k-points) to 6.8 min (79 atoms, 5×5×5 k-mesh) on 16 vCPUs (AMD EPYC), summing to 8.7 min.", "Together these used 3.4 vCPU-hours.", "Its runs, timed or not, include those on the perfect crystal, but not any shared ones behind its element's energy."]}}